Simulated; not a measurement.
{"formula": "IrZn5", "space_group": "Cmmm", "property": "orbital make-up of the electronic states", "method": {"name": "r²SCAN, with Löwdin's projections of the states", "program": "our DFT code", "known_error": "In our tests on 61 crystals, our DFT code and VASP agreed within 0.05 eV on a centre and 1 point on a share nine times in ten, but another choice of orbitals often changes a share by 10 to 60% of itself, and typically moves a centre by 0.1 eV, or by 0.3 for an early metal's d and 0.7 for a metal's p."}, "notes": ["Our DFT code projects the states on free atoms' orbitals, made orthogonal by Löwdin's method, and our own script averages over energy, so counts and shares are approximate.", "A shell's centre is the mean energy of the middle 80% of its filled states, over all its element's atoms, and its marks are the means around their 10% and 90% points. Its count includes its share of the bonds, so a formally empty shell has one too.", "In our tests against measurement (in arXiv:1505.05245 and arXiv:2007.11150), r²SCAN put the d states of Zn and Cd 1.6 to 3.2 eV too high.", "Energies are from the Fermi level, and states are counted down to −12 eV, or −17 for Zn 3d. A shell may have gaps between its marks, so its centre is a mean and needn't be a level. Weight in a distant band can pull a mark far out, and the centre too.", "Densities of states are of both spins, and are converged to about 5%, except beside narrow peaks and in dips. Those at the Fermi level are averaged over about 0.1 eV, so beside a steep edge they take in its tail.", "These states are calculated without spin–orbit coupling, which would split Ir 5d."], "caution": "Some of these results are doubtful; see the notes after them.", "values": {"filled_shells": {"Ir 5d": {"electrons_per_atom": 8.7, "centre_eV": -2.73, "lower_mark_eV": -5.7, "upper_mark_eV": -1.0}, "Zn 3d": {"electrons_per_atom": 10.0, "centre_eV": -7.85, "lower_mark_eV": -8.5, "upper_mark_eV": -7.2}}, "states_at_the_fermi_level_per_eV_per_atom": 0.28, "mean_states_per_eV_per_atom_in_ranges_from_the_fermi_level": {"−1.5 to 0 eV": 0.37, "−0.3 to 0 eV": 0.29, "0 to 0.3 eV": 0.29, "0 to 1.5 eV": 0.25}, "shares_at_the_fermi_level_percent": {"Ir 5d": 28, "Zn 3d": 2, "the rest": 69}, "states_at_the_fermi_level_per_eV_per_atom_of_its_element": {"Ir 5d": 0.48, "Zn 3d": 0.008}}, "structure": {"cell": {"a": 3.802, "b": 11.584, "c": 3.747}, "sites": [["Ir", "2a", 0, 0, 0], ["Zn", "2c", 0.5, 0, 0.5], ["Zn", "4i", 0, 0.3374, 0], ["Zn", "4j", 0, 0.1662, 0.5]], "relaxed_in": "r²SCAN", "starting_structure": "a calculated one from the Alexandria database"}, "ground_state": {"method": "r²SCAN", "program": "our DFT code", "energy_above_hull_meV_per_atom": 67, "magnetic_order": "none"}, "notes_on_the_results": {"notes": ["Within 1.5 eV of the Fermi level the density of states, per eV and atom and averaged over about 0.1 eV, is highest (0.57) at −1.10 eV. It stays above half of that from −1.33 to +0.03 eV. Within 1.5 eV of the Fermi level it is lowest (0.22) at +1.30 eV.", "The rest of the states lies in shells that aren't named, such as most elements' outer s, or in no orbital, as between the atoms. At the Fermi level it is so large that the named shells are a poor description. Most metals' empty p shells aren't projected on, so their neighbours' counts and shares take in part of that weight."]}, "run_times": {"this_property": ["Our DFT code, r²SCAN single point with density of states (6 atoms, 10×10×10 k-mesh, 18×18×18 k-mesh for the density of states): 21 s on 16 vCPUs (AMD EPYC)."]}}